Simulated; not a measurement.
{"formula": "Sr2Rh4AuSb3", "space_group": "P-4m2", "property": "relaxed structure and formation energy", "method": {"name": "r²SCAN", "program": "dft", "known_error": "On compounds other than oxides and halides in our tests, it missed measured formation enthalpies by 0.06 eV per atom and volumes by 1.6% on average. Its competing phases and elements may have used any of our builds. Put on one zero, their energies agreed within 0.13 meV per atom in nine of ten, but about one magnetic run in fifty ended in another state."}, "notes": ["A learned potential took the relaxation's first steps, and DFT finished it. No distortion of lower symmetry was looked for, except any that an order of spins or orbitals brings, so the crystal may be unstable against one.", "The values with spin–orbit coupling rest on a further run, with no atom moved and the spins started along c. All the others leave it out.", "The hull is built from a list of measured and predicted phases of these elements, in the same method. Most of those were relaxed by a learned potential and then loosely by DFT, which in a few left the potential's cell as it was.", "In our tests the cohesive energies of 22 transition metals missed by 0.4 eV per atom on average, and a compound carries its elements' errors in proportion.", "The states at the Fermi level are averaged over about 0.1 eV.", "A label such as Rh1 counts that element's sites, in the structure's order.", "The formation energy is relative to fcc Sr (ferromagnetic in r²SCAN, unlike the real metal; the moments lower that metal by about 8 meV per Sr atom), fcc Rh, fcc Au and rhombohedral Sb.", "Our list of phases has no other structure of this formula, so none was compared."], "caution": "Some of these results are doubtful; see the notes after them.", "values": {"formation_energy_eV_per_atom": -0.686, "energy_above_hull_meV_per_atom": 31, "cohesive_energy_eV_per_atom": 4.33, "band_gap_eV": 0.0, "states_at_fermi_level_per_eV_per_atom": 0.66, "unenhanced_sommerfeld_coefficient_mJ_per_K2_per_mol_of_atoms": 1.55, "density_g_per_cm3": 8.8, "volume_Å3_per_atom": 21.68, "magnetic_order": "antiferromagnetic", "kind_of_order_is_decided_in_this_method": false, "net_moment_μB_per_formula_unit": 0.0, "formation_energy_with_spin_orbit_eV_per_atom": -0.684, "band_gap_with_spin_orbit_eV": 0.0, "states_at_fermi_level_with_spin_orbit_per_eV_per_atom": 0.67, "dimensions_of_bonding": 3, "is_polar": false, "nearest_neighbours_Å": {"Rh–Sb": 2.55, "Rh–Au": 2.65, "Sr–Rh": 3.42}, "neighbours": {"Sr": "8 Rh (4 at 3.42 and 4 at 3.54 Å), 2 Au at 3.43 Å and 6 Sb (2 at 3.43 and 4 at 3.47 Å) [1 more Sb at 4.08 Å]", "Rh1 and Rh2": "4 Sb at 2.64 Å, 4 Rh at 3.20 Å and 4 Sr at 3.54 Å", "Rh3": "3 Sb (1 at 2.55 and 2 at 2.65 Å), 2 Au at 2.65 Å and 4 Sr at 3.42 Å", "Au": "4 Rh at 2.65 Å, 4 Sb at 3.20 Å and 4 Sr at 3.43 Å [distorted cuboctahedron]", "Sb1": "4 Rh at 2.65 Å, 4 Au at 3.20 Å and 4 Sr at 3.43 Å [distorted cuboctahedron]", "Sb2": "5 Rh (1 at 2.55 and 4 at 2.64 Å) and 4 Sr at 3.47 Å [1 more Sr at 4.08 Å]"}, "lowest_mixture_of_other_formulas": [{"formula": "SrRh3Sb2", "space_group": "C2/m", "share_of_atoms": 0.8, "formation_energy_eV_per_atom": -0.67, "structure_is_from": "Alexandria"}, {"formula": "SrAu2", "space_group": "Imma", "share_of_atoms": 0.1, "formation_energy_eV_per_atom": -0.793, "structure_is_from": "the Materials Project"}, {"formula": "SrAuSb", "space_group": "P6_3/mmc", "share_of_atoms": 0.1, "formation_energy_eV_per_atom": -1.019}], "energy_above_that_mixture_meV_per_atom": 31}, "structure": {"cell": {"a": 4.521, "c": 10.606}, "sites": [["Sr", "2g", 0, 0.5, 0.2563], ["Rh", "1a", 0, 0, 0], ["Rh", "1b", 0.5, 0.5, 0], ["Rh", "2g", 0, 0.5, 0.6303], ["Au", "1c", 0.5, 0.5, 0.5], ["Sb", "1d", 0, 0, 0.5], ["Sb", "2g", 0, 0.5, 0.8712]], "relaxed_in": "r²SCAN", "before_relaxation": {"source": "a calculated one from the Alexandria database", "space_group": "P-4m2", "cell": {"a": 4.543, "c": 10.731}, "sites": [["Sr", "2g", 0, 0.5, 0.2565], ["Rh", "1a", 0, 0, 0], ["Rh", "1b", 0.5, 0.5, 0], ["Rh", "2g", 0, 0.5, 0.6322], ["Au", "1c", 0.5, 0.5, 0.5], ["Sb", "1d", 0, 0, 0.5], ["Sb", "2g", 0, 0.5, 0.8716]]}}, "notes_on_the_results": {"notes": ["The magnetic order is undecided, since the lowest states are too close to rank with confidence. DFT often gives a metal weak moments that the real one lacks, so this one's may not be real."]}, "run_times": {"relaxation_and_ground_state": ["The learned potential PET-MAD, first guess at the structure, which DFT may not use (10 atoms): 11 s on 4 vCPUs (Intel Xeon).", "r²SCAN single point, 7 runs: from 13 s (10 atoms, 144 k-points, light settings) to 68 s (20 atoms, 72 k-points, spin-polarised, light settings) on 4 vCPUs (AMD EPYC), summing to 4.5 min.", "r²SCAN single point, 8 runs (spin-polarised): from 24 s (10 atoms, 512 k-points) to 63 s (20 atoms, 72 k-points, light settings) on 16 vCPUs (AMD EPYC), summing to 6.1 min.", "r²SCAN relaxation (10 atoms, 196 k-points, spin-polarised, 6 steps): 31 s on 16 vCPUs (AMD EPYC).", "r²SCAN single point with band energies (20 atoms, 256 k-points, bands at 75 k-points, spin-polarised): 99 s on 16 vCPUs (AMD EPYC).", "r²SCAN single point with density of states (20 atoms, 50 k-points, 400-point k-mesh for the density of states, spin-polarised): 43 s on 16 vCPUs (AMD EPYC).", "r²SCAN+SOC single point with density of states (20 atoms, 50 k-points, 400-point k-mesh for the density of states): 73 s on 16 vCPUs (AMD EPYC).", "Together these used 3.0 vCPU-hours."]}}